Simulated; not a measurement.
{"formula": "Sr2TiO(AsO4)2", "space_group": "Cc", "property": "spin–orbit splittings at the band edges", "method": {"name": "r²SCAN with spin–orbit coupling", "program": "dft", "known_error": "In our tests on 11 semiconductors with no atom heavier than tellurium, r²SCAN's split-off energies were typically 5% under the measured ones (in Carrier and Wei, arXiv:cond-mat/0403409), while its gaps are usually too narrow, and its spin splittings have had only one test against measurement (Sakano et al., arXiv:1205.3005)."}, "notes": ["The bands, and so the gap, were made self-consistent with spin–orbit coupling, with no atom moved.", "Coordinates of k are in the reciprocal axes of the conventional cell.", "The remaining notes are on the crystal's structure and ground state.", "In a wide-gap oxide of Ti, V, Nb, Ta, Mo or W, the gap in r²SCAN is typically 0 to 15% below the measured edge of absorption, by our tests."], "structure": {"cell": {"a": 7.547, "b": 16.339, "c": 6.905, "beta": 120.26}, "sites": [["Sr", "4a", 0, 0.0478, 0], ["Sr", "4a", 0.0022, 0.3757, 0.5009], ["Ti", "4a", 0.2312, 0.2466, 0.232], ["As", "4a", 0.0016, 0.1611, 0.5021], ["As", "4a", 0.0012, 0.4241, 0.0013], ["O", "4a", 0.004, 0.211, 0.0076], ["O", "4a", 0.1171, 0.1016, 0.7302], ["O", "4a", 0.1387, 0.3621, 0.2304], ["O", "4a", 0.1701, 0.2253, 0.4808], ["O", "4a", 0.1723, 0.4813, 0.9796], ["O", "4a", 0.3305, 0.0198, 0.5262], ["O", "4a", 0.3347, 0.2732, 0.02], ["O", "4a", 0.3663, 0.1369, 0.2704], ["O", "4a", 0.3856, 0.3991, 0.7755]], "relaxed_in": "r²SCAN", "starting_structure": "a guess, made by putting other elements into another crystal's structure, and relaxing or resizing it with learned potentials"}, "values": {"r²SCAN_gap_without_the_coupling_eV": 3.53, "r²SCAN_gap_with_the_coupling_eV": 3.53, "valence_top_at": "zone-boundary point k = (0, 1, 0)", "conduction_bottom_at": "Γ", "valence_spin_splitting_meV": 0, "valence_spin_splitting_coefficient_α_eV_Å": "under 0.05", "conduction_spin_splitting_meV": 0, "conduction_spin_splitting_coefficient_α_eV_Å": "under 0.05"}, "ground_state": {"method": "r²SCAN", "program": "dft", "energy_above_hull_meV_per_atom": 0, "magnetic_order": "none"}, "notes_on_the_results": {"notes": ["Without the coupling, neither edge is a threefold level that lies clear of the other bands, so no split-off energy is given.", "Spins at the valence edge: the band's two branches lie within 1 meV of each other. Near the zone-boundary point k = (0, 1, 0) they have no splitting that is linear in k, or one with a coefficient under 0.05 eV Å.", "Spins at the conduction edge: the band's two branches lie within 1 meV of each other. Near Γ they have no splitting that is linear in k, or one with a coefficient under 0.05 eV Å. The fit gives about 0.008, which is too small to be resolved here."]}, "run_times": {"this_property": ["r²SCAN+SOC single point with band energies (28 atoms, 36 k-points, with a search for the band edges over many further k-points): 1.9 min on 16 vCPUs (AMD EPYC)."]}}